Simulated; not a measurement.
{"formula": "Ba2FeTiO6", "space_group": "P3m1", "property": "magnetic moments under pressure", "method": {"name": "r²SCAN+U (U = 2.5 eV on Fe and 1.4 eV on Ti), from cells of slightly less and more volume with the shape and atoms relaxed, at 0 K", "program": "dft", "known_error": "In our tests of r²SCAN on three strongly magnetic metals, the net moment's fall with pressure was within 12% of the measured one in two of them, but three times too small in YFe₂, and in 29 crystals whose d ln m/d ln V was 1 or more, another meta-GGA found no magnetic order in half, and typically differed by a factor of two in the rest."}, "notes": ["The remaining notes are on the crystal's structure and ground state.", "r²SCAN+U can choose the wrong magnetic order, or give one to a crystal that really has none."], "caution": "Some of these results are doubtful; see the notes after them.", "structure": {"cell": {"a": 5.695, "c": 14.006}, "sites": [["Ba", "1a", 0, 0, 0], ["Ba", "1a", 0, 0, 0.3182], ["Ba", "1b", "1/3", "2/3", 0.4997], ["Ba", "1b", "1/3", "2/3", 0.8108], ["Ba", "1c", "2/3", "1/3", 0.1604], ["Ba", "1c", "2/3", "1/3", 0.6538], ["Fe", "1a", 0, 0, 0.566], ["Fe", "1a", 0, 0, 0.7563], ["Fe", "1b", "1/3", "2/3", 0.2533], ["Ti", "1b", "1/3", "2/3", 0.0597], ["Ti", "1c", "2/3", "1/3", 0.4054], ["Ti", "1c", "2/3", "1/3", 0.9037], ["O", "3d", 0.1477, 0.8523, 0.6517], ["O", "3d", 0.1838, 0.8162, 0.1626], ["O", "3d", 0.4998, 0.5002, 0.9919], ["O", "3d", 0.5032, 0.4968, 0.3317], ["O", "3d", 0.8293, 0.1707, 0.83], ["O", "3d", 0.8374, 0.1626, 0.4924]], "relaxed_in": "r²SCAN+U (U = 2.5 eV on Fe and 1.4 eV on Ti)", "starting_structure": "a calculated one from the Materials Project"}, "values": {"hydrostatic_bulk_modulus_GPa": 135}, "ground_state": {"method": "r²SCAN+U", "program": "dft", "energy_above_hull_meV_per_atom": 32, "magnetic_order": "ferrimagnetic"}, "notes_on_the_results": {"notes": ["With 2% less and more volume (steps of 0.02 in ln V), and the shape and atoms relaxed, in the same magnetic order, the pressure changes by +2.85 and −2.54 GPa, which is a bulk modulus of 135 GPa. Each 1% of volume changes a by 0.33% and c by 0.34%.", "The integral of the spin density's size, which is 0.45 μB per atom, changes by −0.94% when squeezed and by +0.86% when stretched, so d ln m/d ln V is 0.45. The net moment doesn't change.", "Its elastic constants didn't settle whether the structure is mechanically stable, and these results are for it with its symmetry kept.", "The remaining notes are on the crystal's structure and ground state.", "The crystal lies 32 meV per atom above another structure of this formula, one from our own calculations in space group R3m.", "The Fe ions lie on a symmetry axis and, by a rough count from the net moment, may have their d level partly filled, and no run started from a Jahn–Teller distortion that alternates from ion to ion. So r²SCAN+U could have missed a gap that needs such a distortion, or an order of the orbitals or charges.", "The ground state's Fermi level lies about 0.1 eV below a gap of about 0.5 eV, with 1 hole between them for every 30 atoms.", "The crystal comes out as a metal with its U, which suits insulators: a U favours moments, and an order of charges or orbitals that would open a gap can be missed."]}, "run_times": {"this_property": ["r²SCAN+U relaxation in a fixed cell, 5 runs (30 atoms, 243 k-points, spin-polarised): from 2.2 min (6 steps) to 3.9 min (9 steps) on 16 vCPUs (AMD EPYC), summing to 15 min."]}}